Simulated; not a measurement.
{"formula": "LaTa3O9", "space_group": "Pnma", "property": "point defect", "of": {"defect": "W on Ta's site", "site": ["Ta", "4a", 0, 0, 0]}, "method": {"name": "HSE06 supercell at one k-point, with the atoms held where r²SCAN left them after a search in PBEsol, and corrected for its size", "program": "VASP 6.6.1, with our DFT code for the band gap and the permittivities, and pydefect 0.10.1 for the correction", "known_error": "Twenty donors' levels were 0.13 eV from measured ones on average, but the eight deeper than 0.1 eV were 0.3 off and the worst 1.2."}, "notes": ["Charges from +1 to −3 were calculated, in a supercell of 104 atoms whose images lie 10.1 Å apart. There, at one mean-value k-point, away from Γ, VASP relaxed 22 defect structures with PBEsol, and then, with r²SCAN, the best at each charge that the defect held. A relaxation stops, often at its first step in the second functional, once it is predicted to gain under 4 meV more in the first or 8 meV in the second, and that gain is counted. One that runs out of steps may have up to 50 meV left. The size correction (after Kumagai and Oba) uses a static permittivity taken as 30 to over 200 by axis. In our DFT code's perturbation theory with r²SCAN a polar vibration is too near zero in frequency to fix the permittivity, and that vibration is taken as real and very soft. Of two sites it is on the one that is lowest at a charge of +1, by 0.00 eV in PBEsol. Its other charges were started only there, and on another site its levels may differ.", "Each charge's spin was chosen at a k-point that splits degenerate levels, and in PBEsol unless another came close there, so a higher one may be the true one. Only the nearest neighbours are listed, so longer bonds may be left out.", "In such a compound of Ta, HSE06's gap may be too wide as well as too narrow, and the levels' depths err with it.", "The remaining notes are on the crystal's structure and ground state.", "In a wide-gap oxide of Ti, V, Nb, Ta, Mo or W, the gap in r²SCAN is typically 0 to 15% below the measured edge of absorption, by our tests."], "caution": "Some of these results are doubtful; see the notes after them.", "values": {"host_band_gap_eV": 4.29, "stable_charges": [1, 0, -1, -2], "transition_levels": [{"charges": "+1/0", "above_valence_band_eV": 2.95, "below_conduction_band_eV": 1.34}, {"charges": "0/-1", "above_valence_band_eV": 3.49, "below_conduction_band_eV": 0.81}, {"charges": "-1/-2", "above_valence_band_eV": 4.14, "below_conduction_band_eV": 0.15}]}, "structure": {"cell": {"a": 6.589, "b": 7.685, "c": 12.528}, "sites": [["La", "4c", 0.0486, 0.25, 0.5231], ["Ta", "4a", 0, 0, 0], ["Ta", "8d", 0.2188, 0.0022, 0.2836], ["O", "4c", 0.1918, 0.25, 0.3186], ["O", "4c", 0.2938, 0.25, 0.7959], ["O", "4c", 0.4364, 0.25, 0.5204], ["O", "8d", 0.0271, 0.0327, 0.1565], ["O", "8d", 0.0899, 0.017, 0.6657], ["O", "8d", 0.2165, 0.5278, 0.4568]], "relaxed_in": "r²SCAN", "starting_structure": "a measured one from the Crystallography Open Database"}, "ground_state": {"method": "r²SCAN", "program": "our DFT code", "energy_above_hull_meV_per_atom": 0, "magnetic_order": "none"}, "notes_on_the_results": {"notes": ["VASP then ran HSE06 on five of the defect's structures and on the perfect cell, with the atoms held. Those are the states that were stable in r²SCAN or might become so, with any other spin that lay lowest in PBEsol but that neither of the two could hold, and the hybrid hasn't tested any other charge. The valence-band top is the perfect cell's highest level, moved by r²SCAN's step from its k-point to the true top, and the gap of 4.3 eV is HSE06's by our DFT code. These values leave out spin–orbit coupling, which narrows the ground state's gap by 0.03 eV.", "As the Fermi level rises through the gap, the defect's charge goes from +1 to 0, then −1, then −2. (+1/0) lies 2.95 eV above the valence-band top and 1.34 eV below the conduction-band bottom. (0/−1) lies 3.49 eV above the valence-band top and 0.81 eV below the conduction-band bottom. (−1/−2) lies 4.14 eV above the valence-band top and 0.15 eV below the conduction-band bottom.", "Counting from the valence-band top, the study from r²SCAN's energies, in the same gap, has (+1/0) at 3.15 eV; (0/−1) at 3.54 eV; (−1/−2) at 4.03 eV.", "At a charge of +1, it has 6 O at 1.89 to 1.95 Å, where Ta had 6 O at 1.96 to 1.98 Å. At a charge of 0, with one unpaired electron and 85% of the atoms' spin on one W, it has 6 O at 1.88 to 1.99 Å, where Ta had 6 O at 1.96 to 1.98 Å. At a charge of −1, with two unpaired electrons and 85% of the atoms' spin on one W, it has 6 O at 1.98 to 2.03 Å, where Ta had 6 O at 1.96 to 1.98 Å. At a charge of −2, with three unpaired electrons and 76% of the atoms' spin on one W, it has 6 O at 2.01 to 2.04 Å, where Ta had 6 O at 1.96 to 1.98 Å.", "In HSE06 some of the charge is in a band at a charge of −3, so that state is left out.", "At a charge of −2, HSE06 leaves a force of 0.8 eV/Å, net of any in the perfect cell, on an atom, so that state might gain up to some tenths of an eV by relaxing.", "Where W has a partly filled d or f shell, its levels are less sure, since its structures and spins come from semilocal functionals, and a hybrid too can misplace such a shell. That near the conduction-band bottom, and at so high a charge, (−1/−2) may not lie in the gap at all, given the error of the correction for the cell's size.", "Another form of this crystal is 4 meV per atom lower, so this one may be unstable to a distortion that this supercell can't hold."]}, "run_times": {"this_property": ["Our DFT code, r²SCAN single point (52 atoms, 18 k-points): 13 s on 16 vCPUs (AMD EPYC).", "Our DFT code, HSE06 single point (52 atoms, 8 k-points): 3.9 min on 16 vCPUs (AMD EPYC).", "Our DFT code, r²SCAN single point with band energies (52 atoms, 32 k-points, bands at 4 k-points): 14 s on 16 vCPUs (AMD EPYC).", "Our DFT code, r²SCAN DFPT Γ-point phonons, permittivity and Born charges with their ground state (52 atoms, 18 k-points, further k-points of its own for the field's response): 5.3 min on 16 vCPUs (AMD EPYC).", "Our DFT code, r²SCAN DFPT Γ-point phonons with their ground state (52 atoms, 72 k-points): 11 min on 16 vCPUs (AMD EPYC).", "pydefect, finite-size charge corrections, 29 runs: 2 to 5 s each on 4 vCPUs (AMD EPYC), summing to 97 s.", "Its runs, timed or not, include those on the perfect crystal, and the semilocal search for the defect's structures."]}}